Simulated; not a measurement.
{"material": "amorphous P₀.₈Ti₀.₂O₂.₄ on Si", "family": "amorphous insulators on silicon, germanium and other cubic channels", "design": {"channel": "Si", "host": "P", "guest": "Ti", "share": 0.2, "nitrogen": 0}, "what": "one periodic stack of amorphous P₀.₈Ti₀.₂O₂.₄ and Si(001), with two interfaces", "formula": "Ti7O100P28Si88", "method": "A stack is periodic, with two abrupt interfaces on Si(001), and has no native oxide, interlayer, hydrogen or fixed charge. The insulator has just enough extra anions to take the electrons of the faces' cut bonds. The insulator was melted and quenched between the faces by the learned potential PET-MAD, with every mass set to 25 u, under restraints that keep the channel whole, its back bonds free of anions, the anions apart and the film unpolarised. Then r²SCAN relaxed it for up to about eight steps at one k-point, with the channel's inner planes held, and lined up the two sides by the potentials at their atoms. The insulator's edges are medians over 6 cells of the glass alone, which PET-MAD quenched and r²SCAN relaxed. They are from PBE0 with 1/ε∞ of exact exchange, in one snapshot of PET-MAD's zero-point and 300 K vibrations. The channel's edges are HSE06's at r²SCAN's lattice, with the valence edge raised as spin–orbit coupling raises r²SCAN's. The code is our DFT code, but for the channel's lattice and spin–orbit shift and the glass's ε∞, which are VASP's.", "check_against_measurements": {"summary": "This method failed its check, against internal photoemission from one group on 12 channels and photoemission from seven groups on silicon. Between channels, a change in the insulator's conduction edge over the channel's valence edge was 0.68 eV off (root mean square), where 0.5 was allowed and predicting no change gives 0.70. A change of insulator was 0.69 eV off for electrons, against 0.64, and 0.87 for holes, against 0.92. Without silica, both were about twice as far off as predicting no change. Against internal photoemission, the conduction edges of insulators other than silica lay 0.5 eV too low on silicon, on average, and 0.5 eV too high on germanium. Barriers for holes were 0.7 eV too high on average, and Al₂O₃'s and HfO₂'s on silicon 0.9 to 2.3 eV too high. Nine of the alloy channels weren't compared, SiGe among them. The channel's gap, which the barrier for electrons subtracts, is unchecked, as are the density, the permittivity and the bonds.", "properties": {}}, "caveats": ["The potential feels no long-range field, and it sets where the ions near the interface end up, and so the interface's dipole. Melting eight pairs again in r²SCAN moved their mean barriers by up to 0.7 eV, and the standard errors leave that out.", "A stack has a gap if r²SCAN gives it over 0.3 eV at its one k-point. The others are averaged in, and the mean is unsound if they are the majority.", "By our own rule, a cell is partly crystallised if its cations' strongest Bragg peak is over half a perfect crystal's. Glassy ones have 0.15 to 0.4 of it, and some lie between.", "The hybrid's gaps of these glasses can miss those of real films by about 2 eV either way. Silica's is 9.9 eV against a measured 8.9 (Afanas'ev and Stesmans, 2000)."], "this_stack": {"electron_barrier_ev": null, "hole_barrier_ev": null, "r2scan_gap_at_one_k_point_ev": 0.107}, "mean_of_all_stacks": {"electron_barrier_ev": null, "hole_barrier_ev": null, "percent_with_a_gap": 0.0}, "partly_crystallised": false, "strongest_bragg_peak_of_the_cations": 0.228, "mean_atom_of_the_channel_faces": {"bonds_to_insulator_anions": 2.25, "bonds_to_insulator_cations": 0.0, "bonds_along_the_face": 0.0, "share_with_under_four_bonds": 0.0}, "largest_force_left_ev_angstrom": 0.621, "quench_ps": 14.4, "structure_from_learned_potential": {"lattice_angstrom": [[10.88, 0.0, 0.0], [0.0, 10.88, 0.0], [0.0, 0.0, 33.918]], "sites_fractional": [["Si", 0.9588, 0.9447, 0.3998], ["Si", 0.2811, 0.251, 0.3985], ["Si", 0.0267, 0.5105, 0.4022], ["Si", 0.2121, 0.7304, 0.4036], ["Si", 0.554, 0.0202, 0.4268], ["Si", 0.7408, 0.2296, 0.4004], ["Si", 0.627, 0.5283, 0.4231], ["Si", 0.6964, 0.8179, 0.413], ["Si", 0.1333, 0.3679, 0.3615], ["Si", 0.3946, 0.1064, 0.36], ["Si", 0.1163, 0.8652, 0.3589], ["Si", 0.3707, 0.6292, 0.3661], ["Si", 0.63, 0.3873, 0.3663], ["Si", 0.8745, 0.1126, 0.3624], ["Si", 0.5936, 0.9028, 0.3587], ["Si", 0.8901, 0.6056, 0.3576], ["Si", 0.9994, 0.2464, 0.3226], ["Si", 0.2493, 0.9975, 0.3217], ["Si", 0.996, 0.744, 0.3189], ["Si", 0.2531, 0.5037, 0.3226], ["Si", 0.5034, 0.2547, 0.323], ["Si", 0.7458, 0.0001, 0.3204], ["Si", 0.4903, 0.7493, 0.3227], ["Si", 0.7497, 0.4974, 0.321], ["Si", 0.125, 0.125, 0.2807], ["Si", 0.375, 0.375, 0.2807], ["Si", 0.125, 0.625, 0.2807], ["Si", 0.375, 0.875, 0.2807], ["Si", 0.625, 0.125, 0.2807], ["Si", 0.875, 0.375, 0.2807], ["Si", 0.625, 0.625, 0.2807], ["Si", 0.875, 0.875, 0.2807], ["Si", 0.0, 0.0, 0.2406], ["Si", 0.25, 0.25, 0.2406], ["Si", 0.0, 0.5, 0.2406], ["Si", 0.25, 0.75, 0.2406], ["Si", 0.5, 0.0, 0.2406], ["Si", 0.75, 0.25, 0.2406], ["Si", 0.5, 0.5, 0.2406], ["Si", 0.75, 0.75, 0.2406], ["Si", 0.125, 0.375, 0.2005], ["Si", 0.375, 0.125, 0.2005], ["Si", 0.125, 0.875, 0.2005], ["Si", 0.375, 0.625, 0.2005], ["Si", 0.625, 0.375, 0.2005], ["Si", 0.875, 0.125, 0.2005], ["Si", 0.625, 0.875, 0.2005], ["Si", 0.875, 0.625, 0.2005], ["Si", 0.0, 0.25, 0.1604], ["Si", 0.25, 0.0, 0.1604], ["Si", 0.0, 0.75, 0.1604], ["Si", 0.25, 0.5, 0.1604], ["Si", 0.5, 0.25, 0.1604], ["Si", 0.75, 0.0, 0.1604], ["Si", 0.5, 0.75, 0.1604], ["Si", 0.75, 0.5, 0.1604], ["Si", 0.125, 0.125, 0.1203], ["Si", 0.375, 0.375, 0.1203], ["Si", 0.125, 0.625, 0.1203], ["Si", 0.375, 0.875, 0.1203], ["Si", 0.625, 0.125, 0.1203], ["Si", 0.875, 0.375, 0.1203], ["Si", 0.625, 0.625, 0.1203], ["Si", 0.875, 0.875, 0.1203], ["Si", 0.0055, 0.9992, 0.0796], ["Si", 0.2495, 0.2504, 0.0812], ["Si", 0.9923, 0.5074, 0.0821], ["Si", 0.2534, 0.7457, 0.0794], ["Si", 0.4985, 0.0056, 0.0778], ["Si", 0.7605, 0.239, 0.0814], ["Si", 0.5037, 0.4946, 0.0797], ["Si", 0.7462, 0.7524, 0.0804], ["Si", 0.1232, 0.3828, 0.0467], ["Si", 0.3662, 0.1343, 0.0375], ["Si", 0.1216, 0.8665, 0.04], ["Si", 0.3791, 0.616, 0.0383], ["Si", 0.6337, 0.3609, 0.0442], ["Si", 0.8896, 0.1274, 0.0376], ["Si", 0.6301, 0.8778, 0.0384], ["Si", 0.8702, 0.6302, 0.0405], ["Si", 0.9936, 0.2897, 0.0016], ["Si", 0.2661, 0.9726, 0.0018], ["Si", 0.997, 0.7418, 0.997], ["Si", 0.2122, 0.5241, 0.0039], ["Si", 0.5105, 0.2494, 0.9997], ["Si", 0.7927, 0.9712, 0.0015], ["Si", 0.4816, 0.7665, 0.0011], ["Si", 0.7705, 0.4744, 0.0057], ["Ti", 0.9852, 0.8663, 0.5501], ["O", 0.9139, 0.1431, 0.7166], ["P", 0.9569, 0.7871, 0.9102], ["O", 0.0637, 0.45, 0.9111], ["O", 0.8891, 0.7096, 0.5575], ["O", 0.7143, 0.7059, 0.6079], ["O", 0.1908, 0.0626, 0.8], ["O", 0.4547, 0.4792, 0.7085], ["O", 0.0555, 0.8403, 0.4986], ["O", 0.7138, 0.2895, 0.9564], ["O", 0.5539, 0.1235, 0.9773], ["O", 0.2742, 0.6315, 0.6022], ["O", 0.7124, 0.2323, 0.6899], ["P", 0.0519, 0.6882, 0.6819], ["P", 0.881, 0.431, 0.6012], ["P", 0.4291, 0.0527, 0.6954], ["Ti", 0.883, 0.238, 0.671], ["O", 0.2158, 0.8191, 0.4443], ["O", 0.7542, 0.4917, 0.4464], ["O", 0.2452, 0.2959, 0.9099], ["O", 0.3575, 0.9682, 0.7222], ["O", 0.4967, 0.3601, 0.9648], ["Ti", 0.7657, 0.7522, 0.8645], ["O", 0.5682, 0.5603, 0.7695], ["Ti", 0.3645, 0.3264, 0.7268], ["O", 0.3651, 0.4427, 0.771], ["O", 0.1572, 0.7524, 0.7089], ["O", 0.424, 0.0881, 0.5336], ["P", 0.7137, 0.4585, 0.8713], ["O", 0.8943, 0.8665, 0.9956], ["O", 0.3751, 0.8702, 0.9995], ["O", 0.112, 0.5497, 0.6766], ["O", 0.5183, 0.4875, 0.4536], ["O", 0.9295, 0.1742, 0.7923], ["P", 0.6254, 0.067, 0.9406], ["P", 0.8716, 0.1137, 0.7592], ["O", 0.5127, 0.8006, 0.6156], ["O", 0.2293, 0.1938, 0.4394], ["O", 0.7956, 0.0914, 0.5775], ["O", 0.384, 0.3585, 0.4109], ["O", 0.2284, 0.8465, 0.7781], ["P", 0.4404, 0.5391, 0.7489], ["O", 0.9327, 0.7468, 0.7704], ["O", 0.8132, 0.3569, 0.6322], ["O", 0.4258, 0.0765, 0.8078], ["O", 0.0474, 0.4701, 0.7446], ["P", 0.1988, 0.7406, 0.6059], ["O", 0.9068, 0.5744, 0.6202], ["O", 0.0694, 0.8725, 0.91], ["O", 0.2892, 0.4901, 0.466], ["O", 0.8942, 0.3983, 0.9935], ["P", 0.9095, 0.8607, 0.7912], ["O", 0.1138, 0.6244, 0.4153], ["O", 0.6009, 0.4249, 0.9031], ["O", 0.4182, 0.295, 0.4798], ["O", 0.9748, 0.4502, 0.4431], ["O", 0.567, 0.0606, 0.7099], ["O", 0.8282, 0.848, 0.9105], ["O", 0.8385, 0.9325, 0.5253], ["O", 0.1311, 0.7971, 0.5709], ["O", 0.6799, 0.5104, 0.9674], ["O", 0.0793, 0.2716, 0.9612], ["Ti", 0.2972, 0.7988, 0.7299], ["O", 0.1338, 0.103, 0.8857], ["O", 0.6578, 0.8999, 0.5708], ["O", 0.6214, 0.1237, 0.9022], ["O", 0.3934, 0.7728, 0.679], ["O", 0.2409, 0.2153, 0.5313], ["O", 0.8457, 0.8488, 0.4125], ["Ti", 0.2247, 0.9524, 0.9048], ["Ti", 0.3262, 0.143, 0.4812], ["O", 0.6504, 0.6774, 0.421], ["O", 0.5551, 0.9381, 0.9437], ["O", 0.5952, 0.7942, 0.8874], ["P", 0.8229, 0.6361, 0.5877], ["O", 0.819, 0.8691, 0.8256], ["O", 0.9444, 0.7084, 0.8731], ["O", 0.2191, 0.3696, 0.7035], ["O", 0.907, 0.9032, 0.6035], ["O", 0.1007, 0.7464, 0.6398], ["O", 0.2358, 0.4426, 0.963], ["P", 0.4081, 0.8483, 0.6428], ["O", 0.7425, 0.5904, 0.8843], ["O", 0.04, 0.9759, 0.4403], ["O", 0.3725, 0.8448, 0.9101], ["O", 0.8737, 0.9674, 0.7606], ["O", 0.674, 0.6907, 0.8191], ["O", 0.0235, 0.0397, 0.5656], ["O", 0.0319, 0.9148, 0.8128], ["P", 0.8527, 0.3983, 0.4617], ["O", 0.2286, 0.8948, 0.8498], ["O", 0.8073, 0.3645, 0.8712], ["P", 0.3931, 0.4125, 0.455], ["O", 0.8273, 0.2778, 0.4372], ["O", 0.2135, 0.0023, 0.4885], ["P", 0.3374, 0.1638, 0.5585], ["P", 0.2507, 0.1792, 0.8826], ["O", 0.6325, 0.9073, 0.4466], ["P", 0.6365, 0.1845, 0.7241], ["O", 0.7758, 0.5059, 0.5737], ["P", 0.3129, 0.1456, 0.8021], ["P", 0.1329, 0.9095, 0.4686], ["O", 0.3778, 0.1784, 0.6901], ["P", 0.92, 0.0425, 0.5967], ["O", 0.3495, 0.0914, 0.8964], ["P", 0.0919, 0.4355, 0.7058], ["O", 0.1167, 0.6341, 0.9979], ["O", 0.9743, 0.7109, 0.9488], ["O", 0.0032, 0.3472, 0.6817], ["O", 0.2903, 0.8602, 0.6178], ["O", 0.6379, 0.1409, 0.4215], ["P", 0.1733, 0.9234, 0.8107], ["O", 0.2769, 0.2318, 0.8403], ["O", 0.7228, 0.1384, 0.7577], ["O", 0.9387, 0.1223, 0.6332], ["O", 0.4513, 0.6201, 0.8324], ["O", 0.9869, 0.3807, 0.5811], ["O", 0.6332, 0.4689, 0.8324], ["O", 0.512, 0.7263, 0.9546], ["P", 0.7292, 0.011, 0.5407], ["P", 0.5728, 0.5951, 0.8162], ["O", 0.5412, 0.269, 0.7401], ["O", 0.6934, 0.9083, 0.6475], ["O", 0.2198, 0.9987, 0.9578], ["P", 0.6284, 0.3897, 0.9462], ["O", 0.3788, 0.6657, 0.7484], ["O", 0.4342, 0.0463, 0.452], ["P", 0.6559, 0.8431, 0.6122], ["O", 0.7527, 0.0342, 0.9592], ["O", 0.4406, 0.986, 0.6535], ["O", 0.8564, 0.3802, 0.504], ["P", 0.1444, 0.3731, 0.9342], ["O", 0.3476, 0.1821, 0.6007], ["O", 0.2951, 0.2255, 0.7662], ["P", 0.5068, 0.8238, 0.9195]]}, "structure_after_r2scan": {"lattice_angstrom": [[10.88, 0.0, 0.0], [0.0, 10.88, 0.0], [0.0, 0.0, 33.918]], "sites_fractional": [["Si", 0.9464, 0.9544, 0.4026], ["Si", 0.2676, 0.2674, 0.3989], ["Si", 0.0057, 0.5301, 0.3987], ["Si", 0.2, 0.7411, 0.4042], ["Si", 0.5173, 0.0567, 0.4226], ["Si", 0.7341, 0.2419, 0.3996], ["Si", 0.6228, 0.5431, 0.4252], ["Si", 0.6817, 0.8312, 0.4134], ["Si", 0.1206, 0.3807, 0.3617], ["Si", 0.3878, 0.1165, 0.3647], ["Si", 0.1062, 0.8745, 0.3587], ["Si", 0.3585, 0.6388, 0.3652], ["Si", 0.6284, 0.4014, 0.3658], ["Si", 0.8721, 0.1216, 0.363], ["Si", 0.6414, 0.8557, 0.3492], ["Si", 0.8588, 0.6386, 0.3593], ["Si", 0.9993, 0.2491, 0.3222], ["Si", 0.2511, 0.9997, 0.3233], ["Si", 0.9947, 0.7446, 0.3189], ["Si", 0.2504, 0.5032, 0.3224], ["Si", 0.5036, 0.2562, 0.3245], ["Si", 0.7544, 0.0049, 0.3189], ["Si", 0.4893, 0.7423, 0.3208], ["Si", 0.7521, 0.5024, 0.3202], ["Si", 0.125, 0.125, 0.2807], ["Si", 0.375, 0.375, 0.2807], ["Si", 0.125, 0.625, 0.2807], ["Si", 0.375, 0.875, 0.2807], ["Si", 0.625, 0.125, 0.2807], ["Si", 0.875, 0.375, 0.2807], ["Si", 0.625, 0.625, 0.2807], ["Si", 0.875, 0.875, 0.2807], ["Si", 0.0, 0.0, 0.2406], ["Si", 0.25, 0.25, 0.2406], ["Si", 0.0, 0.5, 0.2406], ["Si", 0.25, 0.75, 0.2406], ["Si", 0.5, 0.0, 0.2406], ["Si", 0.75, 0.25, 0.2406], ["Si", 0.5, 0.5, 0.2406], ["Si", 0.75, 0.75, 0.2406], ["Si", 0.125, 0.375, 0.2005], ["Si", 0.375, 0.125, 0.2005], ["Si", 0.125, 0.875, 0.2005], ["Si", 0.375, 0.625, 0.2005], ["Si", 0.625, 0.375, 0.2005], ["Si", 0.875, 0.125, 0.2005], ["Si", 0.625, 0.875, 0.2005], ["Si", 0.875, 0.625, 0.2005], ["Si", 0.0, 0.25, 0.1604], ["Si", 0.25, 0.0, 0.1604], ["Si", 0.0, 0.75, 0.1604], ["Si", 0.25, 0.5, 0.1604], ["Si", 0.5, 0.25, 0.1604], ["Si", 0.75, 0.0, 0.1604], ["Si", 0.5, 0.75, 0.1604], ["Si", 0.75, 0.5, 0.1604], ["Si", 0.125, 0.125, 0.1203], ["Si", 0.375, 0.375, 0.1203], ["Si", 0.125, 0.625, 0.1203], ["Si", 0.375, 0.875, 0.1203], ["Si", 0.625, 0.125, 0.1203], ["Si", 0.875, 0.375, 0.1203], ["Si", 0.625, 0.625, 0.1203], ["Si", 0.875, 0.875, 0.1203], ["Si", 0.0057, 0.9984, 0.0795], ["Si", 0.2499, 0.25, 0.0812], ["Si", 0.9928, 0.5066, 0.0821], ["Si", 0.2544, 0.7443, 0.0795], ["Si", 0.4995, 0.0047, 0.0775], ["Si", 0.7613, 0.2382, 0.0814], ["Si", 0.5045, 0.4935, 0.0798], ["Si", 0.7469, 0.7522, 0.0801], ["Si", 0.1236, 0.3822, 0.0466], ["Si", 0.3651, 0.1324, 0.037], ["Si", 0.1217, 0.8644, 0.0403], ["Si", 0.38, 0.6141, 0.038], ["Si", 0.6342, 0.3598, 0.0444], ["Si", 0.8897, 0.1263, 0.0372], ["Si", 0.6316, 0.8784, 0.0377], ["Si", 0.8704, 0.629, 0.0401], ["Si", 0.9939, 0.289, 0.002], ["Si", 0.2656, 0.9694, 0.0021], ["Si", 0.9979, 0.7395, 0.9967], ["Si", 0.2129, 0.5232, 0.0038], ["Si", 0.5121, 0.2456, 0.0003], ["Si", 0.7954, 0.9695, 0.0006], ["Si", 0.4824, 0.7662, 0.0015], ["Si", 0.7717, 0.4721, 0.0058], ["Ti", 0.9748, 0.8582, 0.5497], ["O", 0.9026, 0.1307, 0.7139], ["P", 0.9568, 0.7824, 0.91], ["O", 0.0659, 0.4467, 0.9108], ["O", 0.8755, 0.7045, 0.5586], ["O", 0.689, 0.7027, 0.6043], ["O", 0.1913, 0.0596, 0.799], ["O", 0.4471, 0.4784, 0.7097], ["O", 0.0556, 0.8474, 0.4993], ["O", 0.7173, 0.2855, 0.9559], ["O", 0.5561, 0.1204, 0.9775], ["O", 0.2619, 0.6276, 0.6052], ["O", 0.7027, 0.2273, 0.6892], ["P", 0.0456, 0.6814, 0.6844], ["P", 0.8656, 0.4299, 0.603], ["P", 0.4164, 0.0542, 0.695], ["Ti", 0.8721, 0.2304, 0.6701], ["O", 0.2118, 0.8299, 0.4444], ["O", 0.7415, 0.4971, 0.4509], ["O", 0.245, 0.2914, 0.9103], ["O", 0.3446, 0.9685, 0.7215], ["O", 0.4986, 0.3546, 0.9647], ["Ti", 0.7643, 0.7449, 0.8652], ["O", 0.5687, 0.5515, 0.7695], ["Ti", 0.3564, 0.3272, 0.728], ["O", 0.3581, 0.4453, 0.7721], ["O", 0.1658, 0.7413, 0.7056], ["O", 0.3963, 0.1227, 0.5391], ["P", 0.714, 0.4505, 0.8717], ["O", 0.8978, 0.8661, 0.9935], ["O", 0.3754, 0.8689, 0.9976], ["O", 0.0973, 0.5413, 0.6769], ["O", 0.5072, 0.5028, 0.4531], ["O", 0.9249, 0.1786, 0.788], ["P", 0.6267, 0.066, 0.9404], ["P", 0.8646, 0.1079, 0.7576], ["O", 0.4907, 0.8097, 0.6111], ["O", 0.2134, 0.2121, 0.4398], ["O", 0.7859, 0.0847, 0.5746], ["O", 0.3754, 0.371, 0.4112], ["O", 0.2148, 0.8426, 0.7767], ["P", 0.4386, 0.5379, 0.7504], ["O", 0.938, 0.7465, 0.772], ["O", 0.7962, 0.351, 0.6322], ["O", 0.4263, 0.0756, 0.8061], ["O", 0.0239, 0.4564, 0.7434], ["P", 0.183, 0.7346, 0.6084], ["O", 0.8805, 0.5739, 0.6227], ["O", 0.0699, 0.8664, 0.9085], ["O", 0.2777, 0.5316, 0.4561], ["O", 0.8955, 0.3975, 0.9926], ["P", 0.909, 0.8591, 0.793], ["O", 0.0952, 0.6407, 0.4137], ["O", 0.6021, 0.4185, 0.9031], ["O", 0.3811, 0.3351, 0.4834], ["O", 0.9613, 0.463, 0.4395], ["O", 0.555, 0.0589, 0.7089], ["O", 0.8282, 0.8433, 0.9103], ["O", 0.8285, 0.9223, 0.5237], ["O", 0.1192, 0.7894, 0.5724], ["O", 0.6813, 0.5069, 0.9669], ["O", 0.0794, 0.2693, 0.9614], ["Ti", 0.2957, 0.7969, 0.7308], ["O", 0.135, 0.0972, 0.8855], ["O", 0.6442, 0.8968, 0.5671], ["O", 0.6204, 0.1246, 0.9023], ["O", 0.4003, 0.7741, 0.6796], ["O", 0.2033, 0.2295, 0.5329], ["O", 0.8268, 0.8776, 0.4204], ["Ti", 0.2255, 0.9469, 0.9057], ["Ti", 0.3056, 0.1737, 0.484], ["O", 0.642, 0.6926, 0.4276], ["O", 0.5563, 0.937, 0.9425], ["O", 0.5945, 0.7887, 0.8872], ["P", 0.8038, 0.6325, 0.5881], ["O", 0.815, 0.8662, 0.8259], ["O", 0.9425, 0.7043, 0.8727], ["O", 0.2086, 0.3671, 0.7049], ["O", 0.8943, 0.8987, 0.6024], ["O", 0.0766, 0.7349, 0.6399], ["O", 0.2372, 0.4401, 0.9632], ["P", 0.3956, 0.8496, 0.6432], ["O", 0.7426, 0.5834, 0.8842], ["O", 0.0354, 0.9848, 0.4413], ["O", 0.3733, 0.8414, 0.91], ["O", 0.8707, 0.9636, 0.7613], ["O", 0.6779, 0.6829, 0.8183], ["O", 0.0123, 0.032, 0.5641], ["O", 0.0285, 0.9192, 0.8143], ["P", 0.8482, 0.4064, 0.4616], ["O", 0.2322, 0.8909, 0.8487], ["O", 0.8085, 0.3577, 0.8706], ["P", 0.3764, 0.4404, 0.4531], ["O", 0.8189, 0.2865, 0.4371], ["O", 0.2093, 0.0152, 0.4885], ["P", 0.292, 0.1768, 0.5624], ["P", 0.2511, 0.1745, 0.8838], ["O", 0.5848, 0.9266, 0.4347], ["P", 0.6276, 0.1804, 0.7239], ["O", 0.7622, 0.5015, 0.5734], ["P", 0.3121, 0.1439, 0.8029], ["P", 0.13, 0.9207, 0.4695], ["O", 0.3669, 0.1804, 0.6901], ["P", 0.9086, 0.0371, 0.595], ["O", 0.3505, 0.0867, 0.8967], ["P", 0.0783, 0.4256, 0.7056], ["O", 0.1204, 0.6348, 0.996], ["O", 0.974, 0.706, 0.9483], ["O", 0.9971, 0.3357, 0.6792], ["O", 0.2685, 0.8553, 0.6228], ["O", 0.6268, 0.1572, 0.4183], ["P", 0.1704, 0.9218, 0.811], ["O", 0.2768, 0.2269, 0.841], ["O", 0.7151, 0.1295, 0.7562], ["O", 0.9267, 0.1178, 0.6311], ["O", 0.4539, 0.6151, 0.8317], ["O", 0.9763, 0.3852, 0.5843], ["O", 0.6344, 0.4615, 0.8324], ["O", 0.5138, 0.7251, 0.9548], ["P", 0.72, 0.0048, 0.5379], ["P", 0.5761, 0.5878, 0.8166], ["O", 0.535, 0.2672, 0.74], ["O", 0.6761, 0.9076, 0.6437], ["O", 0.217, 0.994, 0.9578], ["P", 0.6303, 0.385, 0.9466], ["O", 0.384, 0.6685, 0.7497], ["O", 0.4287, 0.0931, 0.4585], ["P", 0.6366, 0.8425, 0.6087], ["O", 0.7544, 0.0312, 0.9581], ["O", 0.4246, 0.9892, 0.6526], ["O", 0.8662, 0.3849, 0.5032], ["P", 0.1448, 0.3708, 0.9348], ["O", 0.2803, 0.1753, 0.605], ["O", 0.2924, 0.2273, 0.7674], ["P", 0.508, 0.8213, 0.9197]]}, "definitions": "The barrier for holes is the channel's valence edge less the insulator's, and that for electrons is the insulator's conduction edge less the channel's. By our own rule, the glass's valence edge passes over one filled level for every 20 anions, which in oxides usually puts it 0.2 to 0.7 eV under the highest, and with nitrogen can put it further. Its conduction edge passes over up to as many empty levels that are spread over fewer than ten atoms.", "notes_on_the_results": {"why_null": "Most of this design's stacks have no gap, so charge can cross their interfaces and pin the line-up. The mean barriers are left null, as are those of each stack with no gap."}, "run_times": ["r²SCAN and HSE06 on the channel's crystal in our DFT code (8 atoms): 26 s on 16 vCPUs (Intel Xeon).", "melt, quench and vibrations of the glass with PET-MAD, 6 runs (102 atoms): 965 to 1,821 s each on 4 vCPUs (AMD EPYC, Intel Xeon).", "r²SCAN relaxation of the glass in our DFT code, 6 runs (102 atoms): 288 to 1,166 s each on 16 vCPUs (AMD EPYC, Intel Xeon).", "levels of the glass in our DFT code, once with HSE06 and twice with dielectric-dependent PBE0, 6 runs (102 atoms): 188 to 646 s each on 16 vCPUs (AMD EPYC, Intel Xeon).", "melt and quench of the insulator on the channel with PET-MAD, 10 runs (223 atoms): 988 to 1,651 s each on 16 vCPUs (AMD EPYC).", "r²SCAN relaxation of the stack in our DFT code, 10 runs (223 atoms): 173 to 379 s each on 16 vCPUs (AMD EPYC, Intel Xeon)."]}